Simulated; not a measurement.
{"formula": "Sr2Fe3O3Se2", "space_group": "Pbam", "property": "refractive index and optical absorption", "method": {"name": "r²SCAN by independent particles, moved to HSE06's gap, without excitons, local fields, phonons or spin–orbit coupling", "program": "dft", "known_error": "We have no test on magnets, and in our tests on 54 other crystals with direct gaps over 1.2 eV, it missed the refractive index measured below the gap by 3% on average."}, "notes": ["The onsets share the error of HSE06's gap. In our tests on 44 magnetic insulators of 3d metals, HSE06 missed the measured gap, mostly an edge of absorption, by 0.7 eV on average, and was usually too wide.", "The remaining notes are on the crystal's structure and ground state.", "r²SCAN can choose the wrong magnetic order, or give one to a crystal that really has none.", "r²SCAN puts the magnetic metals Cr, Fe and Co too low in energy beside many of their compounds, so this crystal's energy above the hull may be too high."], "caution": "Some of these results are doubtful; see the notes after them.", "values": {"refractive_index_at_long_wavelengths": 2.33, "electronic_permittivity": 5.43, "refractive_index_at_589_nm": 2.44, "refractive_index_at_589_nm_by_polarisation": {"along a": 2.44, "along b": 2.46, "along c": 2.41}, "birefringence_at_long_wavelengths": 0.048, "birefringence_at_589_nm": 0.065, "abbe_number": 15, "onset_of_direct_absorption_at_1_per_μm_eV": 3.23, "onset_above_band_gap_eV": 0.01, "onset_of_direct_absorption_at_10_per_μm_eV": 3.29, "direct_absorption_at_589_nm_per_μm": 0, "efficiency_of_an_ideal_solar_cell_0.5_μm_thick_by_direct_absorption_percent": 2.7}, "structure": {"cell": {"a": 7.81, "b": 10.266, "c": 3.947}, "sites": [["Sr", "4g", 0.0914, 0.3493, 0], ["Fe", "2a", 0, 0, 0], ["Fe", "4h", 0.2435, 0.5868, 0.5], ["O", "2d", 0, 0.5, 0.5], ["O", "4g", 0.2329, 0.0824, 0], ["Se", "4h", 0.0988, 0.8348, 0.5]], "relaxed_in": "r²SCAN", "starting_structure": "a calculated one from the Open Quantum Materials Database"}, "ground_state": {"method": "r²SCAN", "program": "dft", "energy_above_hull_meV_per_atom": 101, "magnetic_order": "antiferromagnetic"}, "notes_on_the_results": {"notes": ["Every transition is moved up by 2.31 eV, which makes the least direct gap 3.23 eV, as in HSE06. That is also its band gap, to within 0.02 eV.", "The transition across r²SCAN's least direct gap is weak: its Kane energy 2|p|²/m is 0.07 eV, as a mean over polarisations (0.21 along a, 0.00 along b and 0.00 along c). No transition at that point up to 3.0 eV higher has a mean Kane energy of 1 eV. But absorption is strong just above that gap, so the transition across the least direct gap doesn't describe the edge.", "The polarisations' onsets lie close together: their spread, from where one reaches 1 per μm to where all do, is 0.05 eV.", "Up to 10 eV, the mean ε₂, smoothed, has peaks of 2.4 at 3.4 eV and 6.1 at 6.4 eV.", "The shift exceeds the gap that it corrects, so the strength of the absorption near the edge is uncertain. Where that absorption is strong, the index is uncertain too, even at long wavelengths. In a magnet one shift for all transitions is crude, and those within an ion's own shell, which colour many such crystals, are missing. Its magnetic order, with its orbitals, has less symmetry than the given structure, and so adds to any difference between polarisations. Domains, or warmth, would average that part out.", "The order of its spins splits polarisations that the given structure makes alike, so the spread of the onsets is unsure, and the birefringence may owe something to that order.", "The remaining notes are on the crystal's structure and ground state.", "In its magnetic order, a distortion shifts atoms by up to 0.04 Å, which is averaged out in the structure that is given.", "Without a U, the gap in r²SCAN of a compound with moments on an open d shell can be several times too narrow."]}, "run_times": {"this_property": ["HSE06 single point with band energies (40 atoms, 12 k-points, bands at 2 k-points, spin-polarised): 2.2 min on 32 vCPUs (AMD EPYC).", "r²SCAN single point with independent-particle optics, 2 runs (40 atoms, 60 k-points, spin-polarised): 3.1 min (1 k-point for the optics, 153 empty bands) and 78 min (230 empty bands) on 16 vCPUs (AMD EPYC).", "Together these used 23 vCPU-hours."]}}